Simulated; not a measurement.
{"formula": "VWIr6", "space_group": "P4/mmm", "property": "orbital make-up of the electronic states", "method": {"name": "r²SCAN, with Löwdin's projections of the states", "program": "our DFT code", "known_error": "In our tests on 61 crystals, our DFT code and VASP agreed within 0.05 eV on a centre and 1 point on a share nine times in ten, but another choice of orbitals often changes a share by 10 to 60% of itself, and typically moves a centre by 0.1 eV, or by 0.3 for an early metal's d and 0.7 for a metal's p."}, "notes": ["Our DFT code projects the states on free atoms' orbitals, made orthogonal by Löwdin's method, and our own script averages over energy, so counts and shares are approximate.", "A shell's centre is the mean energy of the middle 80% of its filled states, over all its element's atoms, and its marks are the means around their 10% and 90% points. Its count includes its share of the bonds, so a formally empty shell has one too.", "Energies are from the Fermi level, and states are counted down to −12 eV, or −17 for V 3d and W 5d. A shell may have gaps between its marks, so its centre is a mean and needn't be a level. Weight in a distant band can pull a mark far out, and the centre too.", "Densities of states are of both spins, and are converged to about 5%, except beside narrow peaks and in dips. Those at the Fermi level are averaged over about 0.1 eV, so beside a steep edge they take in its tail.", "The rest of the states lies in shells that aren't named, such as most elements' outer s, or in no orbital, as between the atoms. Most metals' empty p shells aren't projected on, so their neighbours' counts and shares take in part of that weight.", "These states are calculated without spin–orbit coupling, which would split Ir 5d and W 5d."], "structure": {"cell": {"a": 5.431, "c": 3.842}, "sites": [["V", "1a", 0, 0, 0], ["W", "1c", 0.5, 0.5, 0], ["Ir", "2f", 0, 0.5, 0], ["Ir", "4k", 0.2485, 0.2485, 0.5]], "relaxed_in": "r²SCAN", "starting_structure": "a calculated one from the Alexandria database"}, "values": {"filled_shells": {"V 3d": {"electrons_per_atom": 3.8, "centre_eV": -2.89, "lower_mark_eV": -6.2, "upper_mark_eV": -0.7}, "W 5d": {"electrons_per_atom": 4.8, "centre_eV": -4.29, "lower_mark_eV": -7.2, "upper_mark_eV": -1.4}, "Ir 5d": {"electrons_per_atom": 7.9, "centre_eV": -4.04, "lower_mark_eV": -6.8, "upper_mark_eV": -1.3}}, "states_at_the_fermi_level_per_eV_per_atom": 0.5, "mean_states_per_eV_per_atom_in_ranges_from_the_fermi_level": {"−1.5 to 0 eV": 0.61, "−0.3 to 0 eV": 0.4, "0 to 0.3 eV": 0.8, "0 to 1.5 eV": 1.1}, "shares_at_the_fermi_level_percent": {"Ir 5d": 49, "V 3d": 31, "W 5d": 14, "the rest": 6}, "states_at_the_fermi_level_per_eV_per_atom_of_its_element": {"V 3d": 1.24, "W 5d": 0.55, "Ir 5d": 0.33}}, "ground_state": {"method": "r²SCAN", "program": "our DFT code", "energy_above_hull_meV_per_atom": 30, "magnetic_order": "none"}, "notes_on_the_results": {"notes": ["Within 1.5 eV of the Fermi level the density of states, per eV and atom and averaged over about 0.1 eV, is highest (1.35) at +0.50 eV. Within 1.5 eV of the Fermi level it is lowest (0.38) at −0.20 eV."]}, "run_times": {"this_property": ["Our DFT code, r²SCAN single point with density of states (8 atoms, 441 k-points, 2,448-point k-mesh for the density of states): 32 s on 4 vCPUs (AMD EPYC)."]}}